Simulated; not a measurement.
{"formula": "GaHfSe", "space_group": "P4/nmm", "property": "band gap", "method": {"name": "HSE06, without phonons or spin–orbit coupling", "program": "dft", "known_error": "In our tests HSE06 closed several narrow gaps, of up to 0.3 eV, and an optical one of 0.75 eV. A zero can also be false where the real crystal has a lower symmetry."}, "notes": ["The calculation keeps the crystal's symmetry, so it could miss a gap that needs orbitals or charges to order, or atoms to pair."], "structure": {"origin_choice": 2, "cell": {"a": 3.654, "c": 8.475}, "sites": [["Ga", "2a", 0.75, 0.25, 0], ["Hf", "2c", 0.25, 0.25, 0.2701], ["Se", "2c", 0.25, 0.25, 0.6183]], "relaxed_in": "r²SCAN", "starting_structure": "a calculated one from the Alexandria database"}, "values": {"band_gap_eV": 0.0}, "ground_state": {"method": "r²SCAN", "program": "dft", "energy_above_hull_meV_per_atom": 66, "band_gap_eV": 0.0, "band_gap_with_spin_orbit_eV": 0.0, "magnetic_order": "none"}, "run_times": {"this_property": ["HSE06 single point with band energies (6 atoms, 128 k-points, bands at 5 k-points): 17 s on 16 vCPUs (AMD EPYC)."]}}